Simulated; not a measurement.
{"what": "The passage of one Re atom through graphene with a single C vacancy.", "series": ["Metals through graphene with a single C vacancy (the metal changes)", "Re through openings in graphene (the opening changes)"], "method": "Plane-wave PAW DFT in our DFT code, with a smooth cutoff about 420 eV, Gaussian smearing of 0.05 eV, a dipole correction and a search for lower electronic states at each minimum and top. Structures, and every value that names no other method, are from r²SCAN+rVV10 on a shifted 2×2 k-mesh, at its own lattice constant. The values of HSE06+rVV10, rev-vdW-DF2, RPBE are single points at those structures, and not their own minima or saddles. HSE06's rVV10 has our DFT code's own fitted damping. RPBE has no dispersion. Each value under energies includes the change that r²SCAN+rVV10 gave on a shifted 4×4 k-mesh. The periodic cell is neutral, with one guest, and the sheet free-standing, with no substrate, metal film or field. Energies are static, with no zero-point or thermal terms, and with collinear spin and no spin–orbit coupling.", "search": "The learned potential PET-MAD-S 1.6 proposed the structures: it dropped the atom on up to ten spots of each face (or of one, where they're alike) and put it at 16 random places in the sheet, all within 2.3 Å of the defect's middle, and relaxed 13 ways through, of which 1 had its minima relaxed in DFT. The minima and tops given here were then relaxed in r²SCAN+rVV10, with every atom free and the cell fixed, the tops by a climbing elastic band. The atom was also dropped into the widest channel in r²SCAN+rVV10 itself. The path is the lowest over all those hops, which may be joined through copies by symmetry. Hops that looked far lower than the highest weren't climbed. No path was tried on which the atom stays behind in place of one of the sheet's, so a lower route may exist.", "lab_check": "The barriers are unchecked, as we found no measured one for a metal's passage through a known opening. Against related measurements, mostly on supported sheets or bulk crystals, r²SCAN+rVV10 missed two of our marks. Taking a top under the free atom's energy plus 0.3 eV as passable, it gave 4 of 5 reported outcomes (3 of them inferred with DFT's help), but not the only one that was blocked, Au at bilayer silica. For K on graphene it gave a binding 46% (0.46 eV) stronger, and a height just over 7% lower, than those on graphite, against marks of 25% and 7%. It met our marks on 6 bond lengths in graphene's holes (1.2% off on average; 4 are EXAFS fits of N-doped carbon powders) and on adatoms' sites and magnetism (5 of 6 right, but not Co's site).", "known_errors": "The search can miss a lower path or minimum. A second one, with other random starts and twice the effort, moved 5 of 58 random cases' barriers by over 0.1 eV: one down by 0.4 eV (53%), and four up by 8 to 14%. Another learned potential led DFT to a barrier over 0.1 eV lower in 2 of 27 (by 4 to 5%), and to such a deeper minimum in 1 of 28 (by 7% of its binding). Cells about twice as large moved 10 barriers by 0.05 eV on average (1.5% of their mean, but 45% of the smallest), and their binding energies by up to 7%, though the cases that depend most on the k-mesh weren't among them. In 4 cases VASP, on the same structures, differed by up to 0.02 eV in the barrier (at most 8%) and up to 0.13 eV in the binding energy (29% of that one).", "definitions": "A minimum counts if the guest has pulled none of the sheet's atoms from its place and lies within 3.1 Å of the defect's axis, or else only where no other was found. A landing is the lowest such one that an atom dropped from that side relaxed into, which can lie within the sheet, or at which the proposed paths stopped at over 0.5 Å from the middle on that side, if the way from there has the same top. A barrier is the path's top over that landing, so it leaves out the energy to get away again afterwards. The binding energy is the free atom's and the empty sheet's, less that of the deepest minimum that counts, which needn't lie on the path. A height is over the sheet's middle plane, as that lies about the atom. The solid metal is hcp Re.", "empty_sheet": {"cell": "C71", "unstrained_lattice_constant_A": 2.455, "faces_are_alike": true, "widest_straight_channel_radius_to_the_nuclei_A": 1.4, "buckling_A": 0.01, "cell_moment_muB": {"r²SCAN+rVV10": 2.0, "HSE06+rVV10": 2.0, "rev-vdW-DF2": 1.87, "RPBE": 1.96}, "work_function_of_the_upper_face_eV": 4.51, "about": "This is the lowest form that was found from starts near the plain cut. One whose atoms have hopped to other sites could be lower.", "largest_move_as_the_opening_relaxed_A": 0.2}, "free_atom_moment_muB": {"r²SCAN+rVV10": 5.0, "HSE06+rVV10": 5.0, "rev-vdW-DF2": 5.0, "RPBE": 5.0}, "outcome": "In r²SCAN+rVV10 the cell's moment is 1 μB at the upper landing and 3 at the top, so the barrier assumes that the spin changes freely on the way. In r²SCAN+rVV10 the opening holds the atom 8.0 eV more tightly than the perfect sheet does, so getting away costs more than passing.", "energies": {"barrier_from_above_eV": {"r²SCAN+rVV10": 3.68, "HSE06+rVV10": 3.76, "rev-vdW-DF2": 3.82, "RPBE": 3.82}, "binding_energy_eV": {"r²SCAN+rVV10": 8.13, "HSE06+rVV10": 7.96, "rev-vdW-DF2": 8.32, "RPBE": 7.39}, "top_over_the_free_atom_eV": {"r²SCAN+rVV10": -4.46, "HSE06+rVV10": -4.2, "rev-vdW-DF2": -4.5, "RPBE": -3.57}, "deepest_minimum_over_the_solid_metal_eV": {"r²SCAN+rVV10": -0.17}, "top_over_the_solid_metal_eV": {"r²SCAN+rVV10": 3.5}, "deepest_minimum_over_an_adatom_on_the_perfect_sheet_eV": {"r²SCAN+rVV10": -7.97, "HSE06+rVV10": -7.95, "rev-vdW-DF2": -8.27, "RPBE": -7.94}, "top_over_an_adatom_on_the_perfect_sheet_eV": {"r²SCAN+rVV10": -4.29, "HSE06+rVV10": -4.19, "rev-vdW-DF2": -4.45, "RPBE": -4.12}}, "agreement": {"barrier_from_above": "The 4 functionals span 0.14 eV (4% of r²SCAN+rVV10's value), and agree on the sign.", "binding_energy": "The 4 functionals span 0.93 eV (11% of r²SCAN+rVV10's value), and agree on the sign.", "top_over_the_free_atom": "The 4 functionals span 0.93 eV (21% of r²SCAN+rVV10's value), and agree on the sign."}, "rates": {"about": "log₁₀ of the passages a second of an atom at the upper landing, by Arrhenius's law with an assumed, and not calculated, attempt frequency of 10¹³ per second. It leaves out getting away on the far side, and the atom's leaving by easier ways.", "at_100_C": {"r²SCAN+rVV10": -36.7, "HSE06+rVV10": -37.8, "rev-vdW-DF2": -38.6, "RPBE": -38.6, "spread_in_decades": 1.9}, "at_400_C": {"r²SCAN+rVV10": -14.6, "HSE06+rVV10": -15.2, "rev-vdW-DF2": -15.6, "RPBE": -15.6, "spread_in_decades": 1.0}}, "landing_from_above": {"height_A": 1.35, "nearest_neighbours_A": {"C": [1.89, 1.9, 1.9]}, "guest_hirshfeld_moment_muB": 0.77, "guest_bader_charge_e": 1.0, "largest_move_of_a_sheet_atom_A": 0.78, "cell_moment_muB": {"r²SCAN+rVV10": 1.0, "HSE06+rVV10": 1.0, "rev-vdW-DF2": 1.0, "RPBE": 1.0}, "work_function_of_the_upper_face_eV": 3.71}, "top_of_the_path": {"height_A": -0.32, "nearest_neighbours_A": {"C": [1.82, 1.82, 1.82]}, "guest_hirshfeld_moment_muB": 1.76, "guest_bader_charge_e": 1.21, "largest_move_of_a_sheet_atom_A": 1.13, "cell_moment_muB": {"r²SCAN+rVV10": 3.0, "HSE06+rVV10": 3.0, "rev-vdW-DF2": 2.91, "RPBE": 3.0}, "work_function_of_the_upper_face_eV": 4.14, "energy_of_bending_the_sheet_alone_eV": 3.2}, "path": {"about": "From above to below, in r²SCAN+rVV10, without the finer mesh. Energies count from the landing from above, and the images' include the smearing's entropy.", "steps": [{"minimum_eV": 0.0, "height_A": 1.35, "nearest_neighbours_A": {"C": [1.89, 1.9, 1.9]}}, {"hop": "climbed", "top_eV": 3.68, "images_height_A": [1.35, 1.29, 1.14, 0.77, -0.32, -1.35], "images_eV": [0.0, 0.26, 1.08, 2.17, 3.68, 0.0], "images_cell_moment_muB": [1.0, 1.0, 1.0, 1.0, 3.0, 1.0]}, {"minimum_eV": 0.0, "height_A": -1.35, "nearest_neighbours_A": {"C": [1.89, 1.9, 1.9]}}], "crosses_this_far_from_the_axis_A": 0.0}, "structures": {"about": "Cartesian positions in Å, from r²SCAN+rVV10, of the guest and of 24 of the sheet's atoms about its way.", "cell": [[14.728, 0.0, 0.0], [-7.364, 12.755, 0.0], [0.0, 0.0, 14.0]], "empty": ["C 1.19 -0.51 0.00", "C -1.14 1.99 0.00", "C 0.15 1.29 0.00", "C -1.18 3.46 0.00", "C 1.15 -1.98 0.00", "C 2.40 -2.75 0.00", "C 2.46 0.05 0.00", "C 3.68 -0.68 0.00", "C 1.28 2.10 0.00", "C 2.53 1.46 0.00", "C 0.02 4.21 0.00", "C 1.25 3.53 0.00", "C 3.66 -2.09 0.00", "C 3.73 2.15 0.00", "C -3.73 -0.74 0.00", "C -3.72 -2.15 0.00", "C -2.50 -2.86 0.00", "C -2.50 -0.04 0.00", "C -1.37 -0.79 0.00", "C -3.65 2.10 0.00", "C -2.43 1.38 0.00", "C 0.00 -4.21 0.00", "C -1.28 -2.15 0.00", "C -0.02 -2.79 0.00"], "landing_from_above": ["Re -0.02 0.01 1.74", "C 1.36 -0.78 0.71", "C -1.24 2.17 0.33", "C 0.01 1.57 0.66", "C -1.24 3.56 0.08", "C 1.25 -2.16 0.36", "C 2.47 -2.85 0.12", "C 2.50 0.00 0.36", "C 3.70 -0.71 0.12", "C 1.25 2.17 0.31", "C 2.47 1.43 0.26", "C 0.00 4.26 0.01", "C 1.24 3.56 0.05", "C 3.69 -2.13 0.06", "C 3.68 2.13 0.03", "C -3.70 -0.71 0.08", "C -3.69 -2.13 0.01", "C -2.46 -2.85 0.05", "C -2.50 -0.01 0.33", "C -1.35 -0.79 0.66", "C -3.68 2.12 0.05", "C -2.46 1.42 0.27", "C 0.00 -4.25 0.03", "C -1.26 -2.17 0.31", "C 0.00 -2.85 0.26"], "top_of_the_path": ["Re 0.00 0.00 -0.92", "C 1.57 -0.91 -0.97", "C -1.29 2.27 -0.59", "C 0.00 1.82 -0.99", "C -1.26 3.61 -0.17", "C 1.32 -2.25 -0.59", "C 2.50 -2.90 -0.17", "C 2.61 -0.02 -0.59", "C 3.76 -0.72 -0.17", "C 1.29 2.27 -0.59", "C 2.50 1.44 -0.49", "C 0.00 4.29 -0.05", "C 1.26 3.61 -0.17", "C 3.71 -2.14 -0.05", "C 3.69 2.13 -0.12", "C -3.76 -0.72 -0.17", "C -3.72 -2.15 -0.06", "C -2.50 -2.90 -0.17", "C -2.61 -0.02 -0.59", "C -1.57 -0.91 -0.99", "C -3.69 2.13 -0.13", "C -2.50 1.44 -0.49", "C 0.00 -4.26 -0.12", "C -1.32 -2.25 -0.59", "C 0.00 -2.89 -0.49"]}, "run_times": ["relaxation with r²SCAN+rVV10 in our DFT code (2 atoms): 4 s on 8 vCPUs (AMD EPYC).", "starting structures, relaxed by the learned potential PET-MAD-S 1.6 (71 atoms): 60 s on 4 vCPUs (AMD EPYC).", "r²SCAN+rVV10 relaxations in our DFT code, with searches for lower electronic states, 17 runs (71 to 72 atoms): 144 to 320 s each on 16 vCPUs (AMD EPYC).", "a search for resting places and paths, by the learned potential PET-MAD-S 1.6 (72 atoms): 522 s on 8 vCPUs (Intel Xeon).", "r²SCAN+rVV10 climbing elastic band in our DFT code, with a search for lower electronic states at its top (72 atoms): 674 s on 16 vCPUs (AMD EPYC).", "single points in our DFT code, with searches for lower electronic states, by r²SCAN+rVV10, rev-vdW-DF2, RPBE, 4 runs (1 to 72 atoms): 47 to 411 s each on 16 vCPUs (AMD EPYC, Intel Xeon).", "HSE06+rVV10 single point in our DFT code, started from r²SCAN+rVV10's, with searches for lower electronic states, 4 runs (1 to 72 atoms): 14 to 40 s each on one H200.", "single points in our DFT code, with searches for lower electronic states, by r²SCAN+rVV10 (71 atoms): 82 s on 16 vCPUs (AMD EPYC).", "r²SCAN+rVV10 relaxation of the solid metal in our DFT code (2 atoms): 32 s on 8 vCPUs (AMD EPYC)."]}